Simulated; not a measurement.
{"formula": "Tl2ZrBr6", "space_group": "R-3", "property": "band gap", "method": {"name": "HSE06, without phonons or spin–orbit coupling, but for the values that name the coupling", "program": "dft", "known_error": "In our tests on 150 semiconductors to which it gave 1 to 4 eV, HSE06 missed the measured gap by 0.3 eV on average, and was up to about 1 eV too narrow in ionic ones."}, "notes": ["HSE06's band edges were sought on its k-mesh, at points where the ground state's bands lie at or near their edges, and where its own levels pointed to a narrower gap. So a place that symmetry doesn't fix is usually taken from those bands, and is only rough.", "The change that spin–orbit coupling makes to the gap is from HSE06 made self-consistent with it.", "In our tests on five halides of Tl or Pb, HSE06's gap with the coupling was 0.4 to 1.0 eV narrower than the measured one.", "Coordinates of k are in the reciprocal axes of the conventional cell."], "caution": "The crystal's structure or ground state is in some doubt; see the notes after the results.", "values": {"band_gap_eV": 3.56, "gap_type": "indirect", "valence_top_at": "near k = (0.07, 0.17, 0.38)", "conduction_bottom_at": "Γ", "least_direct_gap_eV": 3.61, "least_direct_gap_at": "near k = (0, 0.17, 0.33)", "band_gap_with_spin_orbit_eV": 3.48, "least_direct_gap_with_spin_orbit_eV": 3.54}, "structure": {"cell": {"a": 7.468, "c": 17.737}, "sites": [["Tl", "6c", 0, 0, 0.258], ["Zr", "3a", 0, 0, 0], ["Br", "18f", 0.0058, 0.4484, 0.751]], "relaxed_in": "r²SCAN+rVV10", "starting_structure": "a calculated one, made by putting other elements into a structure from the Materials Project or the Crystallography Open Database and relaxing it with the learned potential PET-OMat"}, "ground_state": {"method": "r²SCAN+rVV10", "program": "dft", "energy_above_hull_meV_per_atom": 5, "band_gap_eV": 2.88, "band_gap_with_spin_orbit_eV": 2.81, "magnetic_order": "none"}, "notes_on_the_results": {"notes": ["At their nearest, the two edges' k-points lie 0.24 Å⁻¹ apart.", "The remaining notes are on the crystal's structure and ground state.", "The crystal's relaxation moved far from the starting structure.", "The crystal's strongest bonds, judged by their lengths, formed layers before its relaxation, and now form a three-dimensional network.", "The crystal lies 5 meV per atom above another structure of this formula, one from Alexandria in space group P2_1/c."]}, "run_times": {"this_property": ["HSE06 single point with band energies, 2 runs (9 atoms): 8 s (16 k-points, bands at 2 k-points) and 16 s (50 k-points, bands at 4 k-points) on 16 vCPUs.", "HSE06+SOC single point with band energies (9 atoms, 16 k-points, bands at 2 k-points): 53 s on 16 vCPUs (AMD EPYC).", "Together these used 21 vCPU-minutes."]}}